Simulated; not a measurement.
{"formula": "Pr2CuO4", "space_group": "Cmce", "property": "electronic permittivity and Born charges", "method": {"name": "HSE06 perturbation theory, with the ions held, on the structure from r²SCAN, in its magnetic order", "program": "our DFT code", "known_error": "In our tests of HSE06 on 15 magnetic insulators, beside four in which it gave no value or didn't finish, the electronic permittivity was typically 6% from the measured one, and no crystal's mean error was much over 10%, except in two compounds of Eu, whose values were 20 and 51% too high, but no tested crystal had 4f in the core."}, "notes": ["The indices and the reflectance, at normal incidence, hold well below the gap and above the vibrations, and the polarisability is by Clausius and Mossotti's relation. A single permittivity is a mean over directions, and the single index and the reflectance follow from the mean electronic permittivity. The principal indices are listed lowest first, and the birefringence is their spread.", "Tensors have x along a and y in the plane of a and b, and a Born tensor is that of the atom at its site's listed position, with a row for each direction of the field. An element's sites are numbered in the structure's order.", "The structure's stability wasn't tested in HSE06.", "The remaining notes are on the crystal's structure and ground state.", "A real form can lie above another if it is made at high pressure or temperature. DFT can also misrank two forms, as r²SCAN puts rutile above anatase, and hcp Co above bcc.", "Pr is calculated as trivalent, with its 4f electrons held in the core, so their moment and levels are left out. Its PAW file is pslibrary's, regenerated with an added f projector that was set by agreement with VASP.", "Pr's filled 4f level can really lie above the anions' bands, and narrow the gap greatly.", "r²SCAN can choose the wrong magnetic order, or give one to a crystal that really has none."], "caution": "Some of these results are doubtful; see the notes after them.", "structure": {"cell": {"a": 5.263, "b": 13.001, "c": 5.446}, "sites": [["Pr", "8f", 0, 0.1382, 0.4875], ["Cu", "4a", 0, 0, 0], ["O", "8e", 0.25, 0.4884, 0.25], ["O", "8f", 0, 0.1843, 0.0537]], "relaxed_in": "r²SCAN", "starting_structure": "a calculated one from the Materials Project"}, "values": {"electronic_permittivity": 4.75, "refractive_index": 2.18, "principal_refractive_indices": [2.163, 2.164, 2.208], "birefringence": 0.046, "reflectance_below_the_gap": 0.137, "electronic_polarisability_Å3_per_formula_unit": 12.4, "electronic_permittivity_tensor": [[4.68, 0, 0], [0, 4.68, 0], [0, 0, 4.88]], "born_charges_e": [{"site": "Pr", "mean": 4.0, "tensor": [[3.65, 0, 0], [0, 4.52, -0.2], [0, -0.08, 3.84]]}, {"site": "Cu", "mean": 1.94, "tensor": [[2.0, 0, 0], [0, 1.56, 0.03], [0, -0.07, 2.25]]}, {"site": "O1", "mean": -2.35, "tensor": [[-2.28, 0, 0.23], [0, -2.29, 0], [0.2, 0, -2.48]]}, {"site": "O2", "mean": -2.63, "tensor": [[-2.38, 0, 0], [0, -3.02, 0.38], [0, 0.34, -2.48]]}]}, "ground_state": {"method": "r²SCAN", "program": "our DFT code", "energy_above_hull_meV_per_atom": 28, "magnetic_order_without_4f_moments": "antiferromagnetic"}, "notes_on_the_results": {"notes": ["Where the gap without exact exchange is narrow or closed, as it is here, HSE06's electronic permittivity can be far off.", "The remaining notes are on the crystal's structure and ground state.", "The crystal lies 28 meV per atom above another structure of this formula, a measured one (COD 1539848) in space group I4/mmm.", "Without a U, the gap in r²SCAN of a compound with moments on an open d shell can be several times too narrow."]}, "run_times": {"this_property": ["Our DFT code, HSE06 single point (14 atoms, 48 k-points, spin-polarised): 3.1 min on 16 vCPUs (Intel Xeon).", "Our DFT code, HSE06 DFPT permittivity and Born charges with their ground state (14 atoms, 48 k-points, spin-polarised): 12 min on 32 vCPUs (Intel Xeon).", "Together these used 7.0 vCPU-hours."]}}